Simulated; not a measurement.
{"formula": "C10H12N4O2SZn", "space_group": "P-1", "property": "spin–orbit splittings at the band edges", "method": {"name": "r²SCAN with spin–orbit coupling", "program": "dft", "known_error": "In our tests on 11 semiconductors with no atom heavier than tellurium, r²SCAN's split-off energies were typically 5% under the measured ones (in Carrier and Wei, arXiv:cond-mat/0403409), while its gaps are usually too narrow, and its spin splittings have had only one test against measurement (Sakano et al., arXiv:1205.3005)."}, "notes": ["The bands, and so the gap, were made self-consistent with spin–orbit coupling, with no atom moved.", "The crystal has an inversion, which with time reversal keeps every level twofold, so no band's spins are split.", "Coordinates of k are in the reciprocal axes of the conventional cell.", "The remaining notes are on the crystal's structure and ground state.", "In a crystal of molecules, the gap in r²SCAN+rVV10 was typically 35 to 45% narrower than by G₀W₀ in our tests."], "values": {"r²SCAN_gap_without_the_coupling_eV": 2.19, "r²SCAN_gap_with_the_coupling_eV": 2.19, "valence_top_at": "near k = (0.56, 0.33, 0.12)", "conduction_bottom_at": "zone-boundary point k = (0.5, 0, −0.5)", "valence_spin_splitting_meV": 0, "valence_spin_splitting_coefficient_α_eV_Å": 0, "conduction_spin_splitting_meV": 0, "conduction_spin_splitting_coefficient_α_eV_Å": 0}, "structure": {"cell": {"a": 7.104, "b": 8.294, "c": 10.425, "alpha": 77.42, "beta": 90.4, "gamma": 73.48}, "sites": [["Zn", "2i", -0.0078, 0.0653, 0.1521], ["C", "2i", 0.0288, 0.7209, 0.4979], ["C", "2i", 0.0663, 0.7916, 0.612], ["C", "2i", 0.0857, 0.249, 0.8947], ["C", "2i", 0.1507, 0.4037, 0.833], ["C", "2i", 0.2629, 0.7368, 0.6807], ["C", "2i", 0.3825, 0.9611, 0.3144], ["C", "2i", 0.3841, 0.3783, 0.1696], ["C", "2i", 0.3928, 0.4169, 0.2922], ["C", "2i", 0.4303, 0.6427, 0.6311], ["C", "2i", 0.4452, 0.7226, 0.8705], ["O", "2i", 0.0168, 0.7444, 0.0076], ["O", "2i", 0.1395, 0.12, 0.8427], ["N", "2i", 0.0697, 0.106, 0.3361], ["N", "2i", 0.2745, 0.7769, 0.7984], ["N", "2i", 0.2564, 0.0498, 0.3877], ["N", "2i", 0.4279, 0.0958, 0.64], ["H", "2i", 0.0499, 0.8002, 0.4036], ["H", "2i", 0.0974, 0.5097, 0.8819], ["H", "2i", 0.1224, 0.285, 0.505], ["H", "2i", 0.0989, 0.4457, 0.7288], ["H", "2i", 0.1284, 0.591, 0.5071], ["H", "2i", 0.3117, 0.3649, 0.8365], ["H", "2i", 0.2493, 0.4242, 0.1066], ["H", "2i", 0.2622, 0.4939, 0.3275], ["H", "2i", 0.326, 0.1266, 0.7057], ["H", "2i", 0.3834, 0.0646, 0.5575], ["H", "2i", 0.4215, 0.6186, 0.5336], ["H", "2i", 0.4439, 0.7613, 0.9635], ["S", "2i", 0.3262, 0.9112, 0.1689]], "relaxed_in": "r²SCAN+rVV10", "starting_structure": "a measured one from the Crystallography Open Database"}, "ground_state": {"method": "r²SCAN+rVV10", "program": "dft", "energy_above_hull_meV_per_atom": 199, "magnetic_order": "none"}, "notes_on_the_results": {"notes": ["Without the coupling, neither edge is a threefold level that lies clear of the other bands, so no split-off energy is given.", "The remaining notes are on the crystal's structure and ground state.", "Its volume ends 6% smaller than in the measured structure from which it began. The calculation leaves out thermal and zero-point expansion."]}, "run_times": {"this_property": ["r²SCAN single point, 2 runs (60 atoms): 13 s (72 k-points) and 14 s (18 k-points) on 16 vCPUs.", "r²SCAN single point with band energies, 3 runs (60 atoms, 18 k-points): from 18 s (bands at 60 k-points) to 40 s (bands at 94 k-points) on 16 vCPUs, summing to 89 s.", "r²SCAN+SOC single point with band energies (60 atoms, 18 k-points, with a search for the band edges over many further k-points): 21 s on 16 vCPUs (AMD EPYC).", "Together these used 37 vCPU-minutes."]}}